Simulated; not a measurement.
{"formula": "MgPdTe", "space_group": "F-43m", "property": "orbital make-up of the electronic states", "method": {"name": "r²SCAN, with Löwdin's projections of the states", "program": "our DFT code", "known_error": "In our tests on 61 crystals, our DFT code and VASP agreed within 0.05 eV on a centre and 1 point on a share nine times in ten, but another choice of orbitals often changes a share by 10 to 60% of itself, and typically moves a centre by 0.1 eV, or by 0.3 for an early metal's d and 0.7 for a metal's p."}, "notes": ["Our DFT code projects the states on free atoms' orbitals, made orthogonal by Löwdin's method, and our own script averages over energy, so counts and shares are approximate.", "A shell's centre is the mean energy of the middle 80% of its filled states, over all its element's atoms, and its marks are the means around their 10% and 90% points. Its count includes its share of the bonds, so a formally empty shell has one too.", "Energies are from the Fermi level, and states are counted down to −12 eV, or −17 for Te 5s and Te 5p. A shell may have gaps between its marks, so its centre is a mean and needn't be a level. Weight in a distant band can pull a mark far out, and the centre too.", "Densities of states are of both spins, and are converged to about 5%, except beside narrow peaks and in dips. Those at the Fermi level are averaged over about 0.1 eV, so beside a steep edge they take in its tail.", "The rest of the states lies in shells that aren't named, such as most elements' outer s, or in no orbital, as between the atoms. Most metals' empty p shells aren't projected on, so their neighbours' counts and shares take in part of that weight.", "These states are calculated without spin–orbit coupling, which would split Te 5p."], "caution": "The crystal's structure or ground state is in some doubt; see the notes after the results.", "values": {"filled_shells": {"Pd 4d": {"electrons_per_atom": 9.5, "centre_eV": -3.87, "lower_mark_eV": -5.5, "upper_mark_eV": -2.3}, "Te 5s": {"electrons_per_atom": 1.8, "centre_eV": -12.9, "lower_mark_eV": -13.3, "upper_mark_eV": -8.3}, "Te 5p": {"electrons_per_atom": 4.8, "centre_eV": -4.56, "lower_mark_eV": -6.6, "upper_mark_eV": -1.6}}, "states_at_the_fermi_level_per_eV_per_atom": 0.032, "mean_states_per_eV_per_atom_in_ranges_from_the_fermi_level": {"−1.5 to 0 eV": 0.17, "−0.3 to 0 eV": 0.04, "0 to 0.3 eV": 0.038, "0 to 1.5 eV": 0.3}, "shares_at_the_fermi_level_percent": {"Te 5p": 57, "Pd 4d": 26, "Te 5s": 4, "the rest": 13}, "states_at_the_fermi_level_per_eV_per_atom_of_its_element": {"Pd 4d": 0.025, "Te 5s": 0.004, "Te 5p": 0.056}}, "structure": {"cell": {"a": 6.361}, "sites": [["Mg", "4a", 0, 0, 0], ["Pd", "4c", 0.25, 0.25, 0.25], ["Te", "4b", 0.5, 0.5, 0.5]], "relaxed_in": "r²SCAN", "starting_structure": "a calculated one from the Open Quantum Materials Database"}, "ground_state": {"method": "r²SCAN", "program": "our DFT code", "energy_above_hull_meV_per_atom": 38, "magnetic_order": "none"}, "notes_on_the_results": {"notes": ["Within 1.5 eV of the Fermi level the density of states, per eV and atom and averaged over about 0.1 eV, is highest (0.54) at +1.35 eV. Within 1.5 eV of the Fermi level it is lowest (0.025) at −0.05 eV.", "The remaining notes are on the crystal's structure and ground state.", "The ground state's bands, in r²SCAN, touch or overlap only slightly, and that functional can close a real gap."]}, "run_times": {"this_property": ["Our DFT code, r²SCAN single point with density of states (3 atoms, 10×10×10 k-mesh, 18×18×18 k-mesh for the density of states): 14 s on 4 vCPUs (AMD EPYC)."]}}